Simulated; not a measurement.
{"formula": "Ag2CO3", "space_group": "P2_1/m", "property": "elastic stiffness", "method": {"name": "r²SCAN, from the stresses under strains of about 1% with the atoms relaxed, at 0 K", "program": "dft", "known_error": "In our tests of r²SCAN on semiconductors and insulators without moments, the bulk modulus was typically 6% from the measured one (167 crystals), and the shear modulus 4%, mostly too high (57)."}, "notes": ["The constants are the independent ones, in Voigt's notation, with x along a and y in the plane of a and b.", "The first three moduli are a polycrystal's, as Hill's means of Reuss's and Voigt's bounds, and they give the sound speeds and the Debye temperature. The hydrostatic bulk modulus is a single crystal's, in the limit of zero pressure. The minimum conductivity is Cahill's estimate of what vibrations alone would carry in the same solid fully disordered, at high temperature, and isn't the crystal's.", "An elastically stable crystal can still have unstable vibrations.", "The remaining notes are on the crystal's structure and ground state.", "r²SCAN puts Cu's and Ag's filled d levels too high, so such a compound's gap is typically 0.8 to 1.5 eV too narrow, and can close."], "caution": "Some of these results are doubtful; see the notes after them.", "structure": {"cell": {"a": 3.181, "b": 9.642, "c": 4.904, "beta": 93.62}, "sites": [["Ag", "4f", 0.236, 0.0716, 0.2007], ["C", "2e", 0.797, 0.25, 0.7148], ["O", "2e", 0.9738, 0.25, 0.9603], ["O", "4f", 0.2906, 0.6348, 0.4068]], "relaxed_in": "r²SCAN", "starting_structure": "a measured one from the Crystallography Open Database"}, "values": {"bulk_modulus_GPa": 64.9, "shear_modulus_GPa": 16.7, "young_modulus_GPa": 46.2, "poisson_ratio": 0.38, "elastically_stable": true, "elastic_constants_GPa": {"C11": 61.7, "C12": 44.3, "C13": 56.4, "C22": 165, "C23": 96.6, "C33": 129, "C44": 27.0, "C55": 24.3, "C66": 7.8, "C15": 14.1, "C25": 28.8, "C35": 35.5, "C46": 9.0}, "density_g_per_cm3": 6.1, "hydrostatic_bulk_modulus_GPa": 46.6, "bulk_modulus_bounds_GPa": [46.6, 83.3], "shear_modulus_bounds_GPa": [11.1, 22.3], "universal_anisotropy_index": 5.8, "bulk_over_shear_modulus": 3.88, "young_moduli_along_x_y_z_GPa": [36.8, 91.6, 41.7], "linear_compressibilities_along_x_y_z_per_TPa": [14.3, 2.82, 4.33], "longitudinal_sound_speed_km_per_s": 3.78, "transverse_sound_speed_km_per_s": 1.66, "mean_sound_speed_km_per_s": 1.87, "debye_temperature_K": 240, "minimum_lattice_thermal_conductivity_W_per_m_K": 0.73}, "measured": ["Measured: density 6.08 g/cm³ (298 K).", "Measured: density 6077 kg/m³ (298 K).", "Measured: density 6077 kg/m³, or 6.077 g/cm³ (298 K)."], "ground_state": {"method": "r²SCAN", "program": "dft", "energy_above_hull_meV_per_atom": 0, "magnetic_order": "none"}, "notes_on_the_results": {"notes": ["The crystal is so anisotropic that its polycrystal's moduli are only a rough guide."]}, "run_times": {"this_property": ["r²SCAN relaxation in a fixed cell for the elastic constants, 9 runs (12 atoms, 360 k-points): from 26 s (5 steps) to 2.1 min (7 steps) on 16 vCPUs, summing to 7.5 min.", "r²SCAN single point for the elastic constants (12 atoms, 360 k-points): 9 s on 16 vCPUs (Intel Xeon).", "Together these used 2.0 vCPU-hours."]}}